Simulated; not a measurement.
{"title": "Selective deposition: binding and first reactions of HfCp(NMe₂)₃ [(cyclopentadienyl)tris(dimethylamido)hafnium] on bare WC(0001), ending in W", "notation": "A star marks what is bound to the surface. Cp is cyclopentadienyl and NMe₂ is dimethylamido.", "series": [{"series": "Selective deposition: HfCp(NMe₂)₃ [(cyclopentadienyl)tris(dimethylamido)hafnium] on each surface", "what_changes": "the surface"}, {"series": "Selective deposition: each precursor on bare WC(0001), ending in W", "what_changes": "the precursor"}], "method": {"slab": "The slab was cut from the bulk crystal, with 7 atomic layers, and W outermost on both sides. The lowest 3 are held at the bulk's places. For this record DFT relaxed all but the 36 held atoms of the slab's 84 (W₄₈C₃₆), in a periodic cell of 10.07 by 10.07 Å at 120° (0.88 nm²) that is 30 Å high.", "dft": "Plane-wave PAW DFT, with a cutoff of 510 eV (around which the plane waves fade out), a 3×3 mesh of k-points centred on Γ, Gaussian smearing of 0.2 eV and a dipole correction. Each gas is one molecule in a box, at the same cutoff. Structures were converged on r²SCAN+rVV10's own forces, to 0.03 eV/Å unless a doubt says otherwise, by our optimiser, in which a learned potential only chooses the next point. Each energy is then a single point with a search for lower electronic states, magnetic ones included. The values in optB88-vdW, rev-vdW-DF2 and RPBE are such single points on r²SCAN+rVV10's structures, and not those methods' own minima or saddles. RPBE has no dispersion term, so can put a state that dispersion binds, as it does a large adsorbed molecule, far too high.", "search_for_poses": "Poses of the whole molecule were proposed by the learned potential PET-MAD-S 1.6.0 and another learned potential, from 240 starts and by brief heating. DFT relaxed 5 of the lowest. The bound state is the lowest that stayed whole, of those and of the reactions' own starts, and a lower one may exist.", "search_for_reactions": "The sorts of reaction were chosen by rule, from the molecule's groups and the face's sites. Each was searched with the potential PET-MAD (PET-MAD-S 1.6, learned from r²SCAN without spin), with D3(BJ) added, from many docked starts at a few sites of each kind and from the lowest poses, by climbing from half-made bonds and by driving them. DFT followed the likeliest paths of the likeliest sorts, going by their tops and by how firmly their products are held. A product is its own path's, and a lower one may lie at another site. A saddle has a negative curvature in DFT, and was followed down on both sides. No barrier was searched for between the gas, the bound state and a path's own start. A lower path, or another reaction altogether, may exist.", "warnings": "The optimiser's points go through the program's interface for dynamics, which can warn of a trajectory's energy whenever the search jumps to an unrelated structure. A real change of electronic state at a given structure shows against its single point, and is then listed as a doubt.", "states": "All of these are r²SCAN+rVV10's, unless a key names another method. An atom's number is its place in the cell, and a bonded neighbour is any atom within about 1.3 times the sum of the covalent radii, which at a saddle can be a mere contact. Energies count from the surface before the step, with any arriving gas far away. An imaginary wavenumber is from DFT's curvature along a direction that the optimiser's model gave, so its size is a lower limit. Where a molecule has no bound empty level, its LUMO is a state of its box. A d band's centre is taken from 10 eV below the Fermi level to 5 eV above. The dipole is the whole cell's, and is positive where its positive end is on top. Lists of vibrations hold the other atoms still, and so can give a smaller imaginary one. Positions are those of the molecule and the atoms that hold it, with the vacuum along +z."}, "known_errors": ["This method's transition states missed our check against measurements: r²SCAN+rVV10 put 18 of 19, mostly of small molecules on silicon and metals, lower against the gas than experiments do, and was off by 0.38 eV on average (76% of their mean size, or 3.7 decades in a rate at 250 °C), and rev-vdW-DF2 by 0.30 eV (59%). A second check judged r²SCAN+rVV10's mean errors by pass marks that we fixed beforehand. Its measurements are mostly of small molecules, and its desorptions mostly of weakly bound ones, near 200 K. The 55 free-energy barriers to desorption from metals were 22% off, mostly too high, which passes, but is no better than guessing one value for all (rev-vdW-DF2 was 30% off, mostly too low, and misses). Without Au and Ag r²SCAN+rVV10's error is 32%, which would miss. The 31 on bare oxides and graphite were 18% off, which passes (rev-vdW-DF2 was 29% off, and misses). The 20 prefactors of desorption were 1.5 decades off, mostly too high, which only just passes, but is no better than guessing one value for all. The 16 free-energy barriers to a first reaction on metals were 26% off, mostly too low, which misses (rev-vdW-DF2 was 26% off, mostly too low, and misses). The 14 free-energy barriers to a layer's decomposition on metals were 51% off, mostly too high, which misses, and is no better than guessing one value for all (rev-vdW-DF2 was 50% off, and misses). The worst was four times too high, in a perfect layer that left its fragments no free site, and 3 more layers gave no value. The 10 chances that a precursor reacts at a collision were 4.2 decades off, too high in 8, which misses, and is no better than guessing one value for all (rev-vdW-DF2 was 4.0 decades off, too high in 8, and misses). About half of those references are our estimates from the dose that saturates a face, whereas the calculation is for its best site. The 12 chances that H₂ or CH₄ reacts at a collision with a metal were 1.6 decades off, too high in 12, which passes (rev-vdW-DF2 was 1.0 decades off, too high in 10, and passes). The 43 full layers' densities were 27% off, which misses. On metals the outcome was right for 42 of 43 molecules that react on heating, and 18 of 27 that leave whole, which misses. Another 5 of its slowest cases hadn't ended. No rate was checked for a precursor of Mo, Ru or Hf, on a native oxide, or for any precursor on a layer.", "In r²SCAN+rVV10, 39 bound states moved by 0.02 eV on average (1% of the binding), and by 0.2 eV at most. The tops of 34 fastest reactions moved by 0.11 eV (11% of the barrier): four were lower by 0.1 to 0.5 eV, and three were higher, the worst by 0.8 and 1.2 eV. Once a slower reaction's top fell by 0.5 eV, which made it the fastest. Both searches share their potentials and their rules for sites, so they can miss the same path.", "Outside the rates, energies are electronic ones, extrapolated to no smearing, with no zero-point, thermal or entropy terms and no spin–orbit coupling. They hold for this slab and coverage, and the slab's size wasn't varied for this case.", "The face is one ideal slab, without steps, defects or impurities other than any that its description names, and it carries one such molecule in each cell.", "These are calculated steps on ideal slabs, and no forecast of whether or where a film grows, even where the methods agree. A rule that we built on such steps called 22 of 50 published cases of selective deposition rightly (44%), where always saying “no selectivity” gets 25."], "binding": {"value": {"quantity": "adsorption energy, which is negative where it binds. With its sign turned it's the barrier to desorption, if none lies in the way of adsorption", "eV": {"r²SCAN+rVV10": -3.5, "optB88-vdW": -3.13, "rev-vdW-DF2": -3.16, "RPBE": 0.38}, "agreement": "The slab's 3 methods with dispersion agree on the sign, and span 0.37 eV, or 11% of r²SCAN+rVV10's value. RPBE, without dispersion, has the opposite sign to r²SCAN+rVV10."}, "relaxed_poses_above_the_lowest_in_r²SCAN+rVV10_eV": "0.00, 0.17, 0.22, 0.70, 0.72. These are the relaxations' own energies, before any search for a lower magnetic state.", "held_by": "3 bonds between its N and the face's W", "shortest_distances_Å": {"its N to the face's W": 2.31}, "its_most_stretched_bond": "Hf–N, by 8%", "states": {"the surface alone": {"bonded_neighbours_Å": {"W73": "C71 2.16, C61 2.16, C70 2.16", "W83": "C67 2.16, C71 2.16, C68 2.16"}, "bader_charges_e": {"W73": 0.72, "W83": 0.72}, "work_function_eV": 5.17, "d_band_centres_from_the_fermi_level_eV": {"W73": -0.37, "W83": -0.37}, "dipole_e_Å": -0.01}, "the free molecule": {"bonded_neighbours_Å": {"Hf85": "N115 2.04, N97 2.04, N106 2.05, C89 2.51, C88 2.53, C90 2.54, C86 2.56, C87 2.56", "N97": "C98 1.44, C96 1.46, Hf85 2.04", "N115": "C114 1.45, C116 1.45, Hf85 2.04"}, "bader_charges_e": {"Hf85": 2.35, "N97": -1.25, "N115": -1.25}, "homo_lumo_gap_eV": {"r²SCAN+rVV10": 3.83}}, "the bound molecule": {"bonded_neighbours_Å": {"W73": "C71 2.19, C61 2.19, C70 2.20, N115 2.31", "W83": "C71 2.20, C68 2.20, C67 2.20, N97 2.31", "Hf85": "N106 2.19, N97 2.19, N115 2.19, C87 2.64, C90 2.64, C88 2.65, C86 2.65, C89 2.67", "N97": "C96 1.46, C98 1.46, Hf85 2.19, W83 2.31", "N115": "C114 1.46, C116 1.46, Hf85 2.19, W73 2.31"}, "bader_charges_e": {"W73": 0.83, "W83": 0.82, "Hf85": 2.15, "N97": -1.25, "N115": -1.25, "sum over the atoms from the gas": -0.51}, "work_function_eV": 3.12, "dipole_e_Å": 0.98}}, "vibrations": {"method": "r²SCAN+rVV10, harmonic, with imaginary wavenumbers written as negative", "moving_atoms": "C11H23HfN3", "zero_point_energy_less_the_reactants_eV": 0.02, "wavenumbers_per_cm": [3255, 3249, 3238, 3225, 3214, 3093, 3091, 3089, 3073, 3068, 3067, 2963, 2958, 2955, 2954, 2952, 2949, 2706, 2694, 2689, 2676, 2642, 2636, 1503, 1502, 1496, 1490, 1488, 1484, 1479, 1472, 1442, 1441, 1440, 1414, 1413, 1410, 1407, 1404, 1380, 1373, 1363, 1354, 1336, 1332, 1284, 1213, 1210, 1208, 1165, 1123, 1122, 1118, 1101, 1099, 1098, 1088, 1082, 1054, 1054, 1052, 1046, 1029, 1012, 1007, 1004, 936, 927, 926, 920, 912, 862, 860, 816, 809, 787, 616, 615, 536, 520, 516, 503, 498, 484, 442, 438, 423, 417, 416, 406, 296, 295, 283, 279, 267, 265, 263, 259, 250, 235, 219, 193, 190, 181, 162, 144, 144, 125, 118, 99, 88, 55, 51, 8]}}, "reactions": [{"sort": "scission of one of its C–H bonds", "equation": "HfCp(NMe₂)₃ → C₁₁H₂₂HfN₃* + H*, by C–H scission", "reacting_bonds": {"where_the_path's_search_began": "at a C bonded to three H and one N, over one W atom", "bonds_to_break": ["C96–H100"], "pairs_that_the_search_drew_together": ["H100–W80", "C96–W80"]}, "outcome": "One saddle was found on the path.", "doubts": ["Some of these results are doubtful; see the notes after them."], "values": [{"quantity": "barrier, from the bound molecule to the highest saddle", "eV": {"r²SCAN+rVV10": 0.56, "optB88-vdW": 0.58, "rev-vdW-DF2": 0.51, "RPBE": 0.62}, "agreement": "The slab's 3 methods with dispersion span 0.07 eV, or 12% of r²SCAN+rVV10's value."}, {"quantity": "energy of the highest saddle, from the reactants apart", "eV": {"r²SCAN+rVV10": -2.94, "optB88-vdW": -2.55, "rev-vdW-DF2": -2.65, "RPBE": 1.0}, "agreement": "The slab's 3 methods with dispersion agree on the sign, and span 0.39 eV, or 13% of r²SCAN+rVV10's value. RPBE, without dispersion, has the opposite sign to r²SCAN+rVV10."}, {"quantity": "reaction energy with all the products on the surface, from the reactants apart", "eV": {"r²SCAN+rVV10": -5.01, "optB88-vdW": -4.42, "rev-vdW-DF2": -4.55, "RPBE": -0.85}, "agreement": "The slab's 3 methods with dispersion agree on the sign, and span 0.59 eV, or 12% of r²SCAN+rVV10's value. RPBE, without dispersion, has the same sign as r²SCAN+rVV10."}], "notes": ["In the potential, 2 of the 42 paths that were found reached the product with no saddle."], "states": [{"state": "the path's start", "is": "a minimum", "energy_eV": -3.5, "lengths_Å": {"C96–H100": 1.12, "H100–W80": 2.23, "C96–W80": 3.03}, "bonded_neighbours_Å": {"W80": "C69 2.14, C68 2.16, C65 2.17", "C96": "H101 1.09, H99 1.10, H100 1.12, N97 1.46", "H100": "C96 1.12"}, "bader_charges_e": {"W80": 0.76, "C96": 0.36, "H100": -0.06, "sum over the atoms from the gas": -0.51}, "work_function_eV": 3.12, "dipole_e_Å": 0.98, "other_bonds_since_the_reactants": "W73–N115, W82–N106 and W83–N97 formed"}, {"state": "the saddle", "is": "a saddle", "energy_eV": -2.94, "lengths_Å": {"C96–H100": 1.52, "H100–W80": 1.81, "C96–W80": 2.53}, "imaginary_wavenumber_per_cm": 1136, "bonded_neighbours_Å": {"W80": "H100 1.81, C68 2.17, C69 2.18, C65 2.20, C96 2.53", "C96": "H101 1.09, H99 1.10, N97 1.45, W80 2.53", "H100": "W80 1.81"}, "bader_charges_e": {"W80": 0.85, "C96": 0.16, "H100": -0.17, "sum over the atoms from the gas": -0.82}, "work_function_eV": 3.13, "dipole_e_Å": 0.98, "other_bonds_since_the_reactants": "W73–N115, W82–N106 and W83–N97 formed"}, {"state": "the path's end", "is": "a minimum", "energy_eV": -5.01, "lengths_Å": {"C96–H100": 2.98, "H100–W80": 1.96, "C96–W80": 2.39}, "bonded_neighbours_Å": {"W80": "H100 1.96, C65 2.16, C69 2.17, C68 2.17, C96 2.39", "C96": "H101 1.11, H99 1.13, N97 1.47, W80 2.39, W83 2.42, W79 2.45", "H100": "W84 1.93, W80 1.96, W75 1.97"}, "bader_charges_e": {"W80": 1.03, "C96": -0.17, "H100": -0.58, "sum over the atoms from the gas": -1.51}, "work_function_eV": 2.9, "dipole_e_Å": 1.09, "other_bonds_since_the_reactants": "W73–N115, W75–H100, W79–C96, W82–N106, W83–C96, W83–N97 and W84–H100 formed"}], "vibrations_at_its_top": {"method": "r²SCAN+rVV10, harmonic, with imaginary wavenumbers written as negative", "moving_atoms": "C11H23HfN3", "zero_point_energy_less_the_reactants_eV": -0.13, "wavenumbers_per_cm": [3250, 3241, 3233, 3224, 3215, 3114, 3097, 3078, 3071, 3066, 3021, 2962, 2957, 2956, 2954, 2945, 2933, 2750, 2727, 2694, 2661, 2653, 1857, 1502, 1499, 1488, 1482, 1479, 1473, 1469, 1451, 1444, 1440, 1426, 1414, 1411, 1404, 1403, 1392, 1376, 1359, 1348, 1344, 1285, 1217, 1211, 1206, 1162, 1133, 1121, 1116, 1112, 1110, 1097, 1092, 1085, 1082, 1056, 1053, 1047, 1030, 1017, 1009, 989, 935, 926, 923, 917, 910, 862, 860, 818, 809, 791, 714, 671, 618, 615, 541, 528, 520, 517, 490, 483, 459, 430, 418, 392, 372, 364, 297, 293, 282, 277, 267, 265, 257, 253, 248, 222, 214, 197, 188, 169, 147, 140, 130, 127, 105, 86, 67, 54, 41, -1139]}, "positions_Å": {"the saddle": "C65 1.67 5.81 13.09; C68 4.20 7.26 13.11; C69 1.68 8.71 13.09; W73 7.56 4.36 14.57; W80 2.53 7.27 14.49; W82 5.02 2.88 14.56; W83 5.06 5.83 14.53; Hf85 5.74 4.44 17.20; C86 4.86 5.52 19.43; C87 4.51 4.16 19.50; C88 5.71 3.41 19.63; C89 6.78 4.31 19.62; C90 6.27 5.61 19.46; H91 4.16 6.33 19.35; H92 3.50 3.78 19.53; H93 5.78 2.34 19.76; H94 7.82 4.05 19.74; H95 6.85 6.52 19.44; C96 3.32 6.63 16.81; N97 4.74 6.36 16.69; C98 5.44 7.54 17.17; H99 3.07 7.20 17.71; H100 3.26 7.92 16.01; H101 2.72 5.72 16.81; H102 6.52 7.46 17.07; H103 5.14 8.47 16.62; H104 5.17 7.78 18.21; C105 5.40 1.26 17.26; N106 4.77 2.51 16.83; C107 3.38 2.38 17.24; H108 6.47 1.24 17.08; H109 5.20 1.05 18.32; H110 4.95 0.39 16.72; H111 3.29 2.08 18.29; H112 2.80 3.29 17.07; H113 2.88 1.54 16.67; C114 8.66 3.16 17.27; N115 7.91 4.35 16.85; C116 8.72 5.47 17.32; H117 8.86 3.15 18.35; H118 8.14 2.23 17.00; H119 9.66 3.14 16.78; H120 8.26 6.43 17.10; H121 9.72 5.46 16.82; H122 8.92 5.41 18.40", "the path's end": "C65 1.67 5.81 13.10; C68 4.22 7.25 13.12; C69 1.68 8.71 13.08; W73 7.57 4.35 14.56; W75 5.06 8.75 14.45; W79 2.48 4.39 14.47; W80 2.50 7.25 14.47; W82 5.04 2.83 14.55; W83 5.05 5.82 14.57; W84 2.53 10.15 14.42; Hf85 5.82 4.23 17.23; C86 4.76 4.88 19.50; C87 4.88 3.48 19.56; C88 6.25 3.15 19.62; C89 6.98 4.35 19.64; C90 6.07 5.42 19.54; H91 3.84 5.43 19.46; H92 4.06 2.79 19.60; H93 6.67 2.16 19.69; H94 8.04 4.44 19.74; H95 6.34 6.47 19.56; C96 3.29 5.86 16.25; N97 4.68 5.98 16.73; C98 4.93 7.24 17.43; H99 2.70 6.76 16.59; H100 3.35 8.73 15.44; H101 2.74 5.02 16.71; H102 6.00 7.39 17.55; H103 4.55 8.09 16.84; H104 4.43 7.26 18.41; C105 5.42 1.15 17.27; N106 4.76 2.38 16.83; C107 3.36 2.19 17.19; H108 6.49 1.16 17.10; H109 5.21 0.95 18.33; H110 5.00 0.26 16.73; H111 3.24 1.82 18.21; H112 2.76 3.09 17.07; H113 2.90 1.36 16.59; C114 8.80 3.27 17.29; N115 7.96 4.38 16.85; C116 8.64 5.60 17.27; H117 9.05 3.34 18.35; H118 8.34 2.30 17.09; H119 9.78 3.29 16.75; H120 8.06 6.49 17.02; H121 9.63 5.69 16.76; H122 8.86 5.60 18.35"}, "notes_on_the_results": {"doubts": ["In the saddle the molecule comes within 2.9 Å of its periodic image, so the values are those of a crowded layer."]}}, {"sort": "scission of its Hf–NMe₂ bond", "equation": "HfCp(NMe₂)₃ → Hf(C₅H₅)(NMe₂)₂* + NMe₂*", "reacting_bonds": {"where_the_path's_search_began": "with only the ligand brought to a W atom bonded to three C and seven W", "bonds_to_break": ["Hf85–N97"], "pairs_that_the_search_drew_together": ["N97–W83"]}, "outcome": "One saddle was found on the path.", "doubts": ["Some of these results are doubtful; see the notes after them."], "values": [{"quantity": "barrier, from the bound molecule to the highest saddle", "eV": {"r²SCAN+rVV10": 0.87, "optB88-vdW": 0.98, "rev-vdW-DF2": 0.93, "RPBE": 0.97}, "agreement": "The slab's 3 methods with dispersion span 0.11 eV, or 13% of r²SCAN+rVV10's value."}, {"quantity": "energy of the highest saddle, from the reactants apart", "eV": {"r²SCAN+rVV10": -2.63, "optB88-vdW": -2.15, "rev-vdW-DF2": -2.23, "RPBE": 1.35}, "agreement": "The slab's 3 methods with dispersion agree on the sign, and span 0.48 eV, or 18% of r²SCAN+rVV10's value. RPBE, without dispersion, has the opposite sign to r²SCAN+rVV10."}, {"quantity": "reaction energy with all the products on the surface, from the reactants apart", "eV": {"optB88-vdW": -2.34, "rev-vdW-DF2": -2.45, "RPBE": 1.21}}], "notes": ["In the potential, 1 of the 28 paths that were found reached the product with no saddle."], "states": [{"state": "the saddle", "is": "a saddle", "energy_eV": -2.63, "lengths_Å": {"Hf85–N97": 2.83, "N97–W83": 2.24}, "imaginary_wavenumber_per_cm": 214, "bonded_neighbours_Å": {"W83": "C67 2.17, C71 2.18, C68 2.19, N97 2.24, Hf85 2.98", "Hf85": "N115 2.17, N106 2.17, C88 2.61, C89 2.61, C87 2.62, C90 2.62, C86 2.64, W83 2.98", "N97": "C96 1.46, C98 1.46, W83 2.24"}, "bader_charges_e": {"W83": 0.69, "Hf85": 2.02, "N97": -1.2, "sum over the atoms from the gas": -0.63}, "work_function_eV": 2.69, "dipole_e_Å": 1.19, "other_bonds_since_the_reactants": "W73–N115, W75–C98, W75–H103, W80–C96, W80–H100 and W82–N106 formed"}, {"state": "the path's end", "is": "a minimum", "lengths_Å": {"Hf85–N97": 3.53, "N97–W83": 2.29}, "bonded_neighbours_Å": {"W83": "C67 2.20, C71 2.20, C68 2.23, N97 2.29, Hf85 3.03", "Hf85": "N115 2.15, N106 2.15, C88 2.59, C89 2.59, C87 2.60, C90 2.60, C86 2.61, W83 3.03", "N97": "C98 1.48, C96 1.48, W83 2.29, W80 2.38, W75 2.39"}, "bader_charges_e": {"W83": 0.62, "Hf85": 1.92, "N97": -1.2, "sum over the atoms from the gas": -0.76}, "work_function_eV": 2.7, "dipole_e_Å": 1.18, "other_bonds_since_the_reactants": "W73–N115, W75–N97, W75–C98, W75–H103, W80–C96, W80–N97, W80–H100, W82–N106 and 1 more formed"}], "notes_on_the_results": {"doubts": ["In the saddle the molecule comes within 2.7 Å of its periodic image, so the values are those of a crowded layer."]}}, {"sort": "scission of its Hf–C₅H₅ bond", "equation": "HfCp(NMe₂)₃ → Hf(NMe₂)₃* + C₅H₅*", "reacting_bonds": {"where_the_path's_search_began": "with only the ligand brought to a W atom bonded to three C and seven W", "bonds_to_break": ["Hf85–C86", "Hf85–C87", "Hf85–C88", "Hf85–C89", "Hf85–C90"], "pairs_that_the_search_drew_together": ["C86–W73"]}, "outcome": "One saddle was found on the path. The product has a lower form, which a learned potential found and DFT relaxed, and the way to it wasn't calculated. The reaction energy is that form's.", "doubts": ["Some of these results are doubtful; see the notes after them."], "values": [{"quantity": "barrier, from the bound molecule to the highest saddle", "eV": {"r²SCAN+rVV10": 1.53, "optB88-vdW": 1.63, "rev-vdW-DF2": 1.42, "RPBE": 1.65}, "agreement": "The slab's 3 methods with dispersion span 0.21 eV, or 14% of r²SCAN+rVV10's value."}, {"quantity": "energy of the highest saddle, from the reactants apart", "eV": {"r²SCAN+rVV10": -1.96, "optB88-vdW": -1.5, "rev-vdW-DF2": -1.73, "RPBE": 2.04}, "agreement": "The slab's 3 methods with dispersion agree on the sign, and span 0.46 eV, or 23% of r²SCAN+rVV10's value. RPBE, without dispersion, has the opposite sign to r²SCAN+rVV10."}, {"quantity": "reaction energy with all the products on the surface, from the reactants apart", "eV": {"r²SCAN+rVV10": -3.27, "optB88-vdW": -2.68, "rev-vdW-DF2": -2.87, "RPBE": 0.89}, "agreement": "The slab's 3 methods with dispersion agree on the sign, and span 0.59 eV, or 18% of r²SCAN+rVV10's value. RPBE, without dispersion, has the opposite sign to r²SCAN+rVV10."}], "states": [{"state": "the saddle", "is": "a saddle", "energy_eV": -1.96, "lengths_Å": {"Hf85–C86": 4.8, "Hf85–C87": 3.34, "Hf85–C88": 2.95, "Hf85–C89": 4.42, "Hf85–C90": 5.08, "C86–W73": 2.63}, "imaginary_wavenumber_per_cm": 42, "bonded_neighbours_Å": {"W73": "C71 2.15, C61 2.16, C70 2.18, C87 2.32, C86 2.63", "Hf85": "N115 2.09, N106 2.10, N97 2.15, H101 2.27, C96 2.61, C107 2.65, W78 3.45, W77 3.58", "C86": "H91 1.08, C90 1.45, C87 1.49, W76 2.46, W73 2.63", "C87": "H92 1.08, C86 1.49, C88 1.50, W73 2.32, W77 2.58", "C88": "H93 1.10, C87 1.50, C89 1.51, W77 2.14", "C89": "H94 1.10, C90 1.48, C88 1.51, W77 2.52, W76 2.53, W79 2.56", "C90": "H95 1.08, C86 1.45, C89 1.48, W76 2.15"}, "bader_charges_e": {"W73": 0.97, "Hf85": 2.05, "C86": -0.28, "C87": -0.34, "C88": -0.37, "C89": -0.35, "C90": -0.24, "sum over the atoms from the gas": -1.5}, "work_function_eV": 2.8, "dipole_e_Å": 1.14, "other_bonds_since_the_reactants": "W74–N97, W76–C86, W76–C89, W76–C90, W77–Hf85, W77–C87, W77–C88, W77–C89 and 4 more formed"}, {"state": "the settled product", "bonded_neighbours_Å": {"W73": "C70 2.14, C71 2.14, C61 2.19, C87 2.48", "Hf85": "N115 2.07, N97 2.12, N106 2.12, W78 2.88", "C86": "H91 1.08, C90 1.48, C87 1.49, W76 2.09", "C87": "H92 1.11, C86 1.49, C88 1.50, W76 2.38, W77 2.47, W73 2.48", "C88": "H93 1.08, C89 1.49, C87 1.50, W77 2.10", "C89": "H94 1.09, C88 1.49, C90 1.52, W79 2.34, W77 2.47", "C90": "H95 1.08, C86 1.48, C89 1.52, W76 2.42, W79 2.43"}, "bader_charges_e": {"W73": 0.91, "Hf85": 1.94, "C86": -0.27, "C87": -0.4, "C88": -0.28, "C89": -0.37, "C90": -0.37}, "work_function_eV": 2.83, "dipole_e_Å": 1.12}], "notes_on_the_results": {"doubts": ["At the path's start Hf85–C86, Hf85–C87, Hf85–C89 and Hf85–C90 parted already. No saddle was located for that, and one may lie higher.", "In the saddle the molecule comes within 2.1 Å of its periodic image, so the values are those of a crowded layer."]}}], "rates": {"about": "Rates are by transition-state theory, from each named method's energies on r²SCAN+rVV10's structures, with a value for each temperature. The spread is the range of the methods' logarithms. rev-vdW-DF2 and optB88-vdW are close kin, so their agreement shows little. Gases are ideal, with their translation, rigid rotation, symmetry number and spin. Calculated vibrations are r²SCAN+rVV10's harmonic ones, of the whole molecule and of the surface's light atoms that it engages. A small imaginary one counts as real, and any under 50 cm⁻¹ is raised to that. Estimated vibrations come from a rule of ours, which turns a gas's rigid motions into soft vibrations and is fitted to calculated ones, so their prefactors are only typical ones. On 919 calculated states, most of them outside that fit, it misses the free energy's thermal part by 12% on average (about 13-fold in a rate at 280 °C), and by far more with bulky ligands, so it's shifted to match a like calculated state where there is one. Every site is taken to cover 0.2 nm², to match the calculated one, to ignore its neighbours and to trap each molecule that strikes it while it's empty. Desorption follows from that by detailed balance. “At once” marks a constant over kT/h, about 10¹³ s⁻¹, where this theory fails and no spread is given. A reaction's rate is how fast an unreacted site is converted for good, if that were its only reaction. A product can fall back until its by-product leaves, or until a further step uses it up, which is assumed to take a second. Only the time that a site spends unreacted is counted, so a rate can exceed that step's. An H atom that splits off an arriving molecule on a metal is assumed not to return. The rate includes the wait for a molecule, so it can't exceed the collisions, and methods that all reach that limit may still differ on the barrier. Tunnelling, other conformers and a weakly bound molecule's free gliding are left out, so the spread isn't the whole error. These are single steps on an ideal face, and not rates of growth.", "celsius": [150, 250, 350, 450], "gas_pressure_Pa": 10, "log10_collisions_with_a_site_per_second": [4.1, 4.1, 4.0, 4.0], "the_whole_molecule": {"vibrations": "calculated", "entropy_of_adsorption_J_per_mol_K_at_250_C_and_1_bar": -315, "desorption": {"log10_prefactor_per_second_at_250_C": 24.3, "arrhenius_activation_energy_eV_at_250_C": {"r²SCAN+rVV10": 3.51, "rev-vdW-DF2": 3.17, "optB88-vdW": 3.14}, "log10_rate_constant_per_second": {"r²SCAN+rVV10": [-17.6, -9.5, -4.1, -0.2], "rev-vdW-DF2": [-13.5, -6.2, -1.3, 2.2], "optB88-vdW": [-13.1, -6.0, -1.1, 2.4], "spread": [4.5, 3.5, 3.0, 2.6]}}, "log10_share_of_sites_taken_if_it_did_not_react": {"r²SCAN+rVV10": [0.0, 0.0, 0.0, 0.0], "rev-vdW-DF2": [0.0, 0.0, 0.0, 0.0], "optB88-vdW": [0.0, 0.0, 0.0, 0.0], "spread": [0.0, 0.0, 0.0, 0.0]}}, "reactions": [{"equation": "HfCp(NMe₂)₃ → C₁₁H₂₂HfN₃* + H*, by C–H scission", "vibrations": "calculated", "over_its_transition_state_from_the_bound_molecule": {"log10_prefactor_per_second_at_250_C": 13.0, "arrhenius_activation_energy_eV_at_250_C": {"r²SCAN+rVV10": 0.45, "rev-vdW-DF2": 0.4, "optB88-vdW": 0.47}, "log10_rate_constant_per_second": {"r²SCAN+rVV10": [7.7, 8.7, 9.4, 9.9], "rev-vdW-DF2": [8.3, 9.2, 9.8, 10.3], "optB88-vdW": [7.5, 8.5, 9.3, 9.8], "spread": [0.8, 0.7, 0.5, 0.5]}}, "log10_reverse_rate_constant_per_second": {"r²SCAN+rVV10": [-10.9, -6.2, -3.0, -0.6], "rev-vdW-DF2": [-8.9, -4.6, -1.6, 0.5], "optB88-vdW": [-8.5, -4.2, -1.3, 0.8], "spread": [2.4, 2.0, 1.7, 1.4]}, "log10_chance_that_a_colliding_molecule_reacts_before_it_leaves": {"r²SCAN+rVV10": [0.0, 0.0, 0.0, 0.0], "rev-vdW-DF2": [0.0, 0.0, 0.0, 0.0], "optB88-vdW": [0.0, 0.0, 0.0, 0.0], "spread": [0.0, 0.0, 0.0, 0.0]}, "log10_rate_per_site_per_second_if_it_were_the_only_reaction": {"r²SCAN+rVV10": [4.1, 4.1, 4.0, 4.0], "rev-vdW-DF2": [4.1, 4.1, 4.0, 4.0], "optB88-vdW": [4.1, 4.1, 4.0, 4.0], "spread": [0.0, 0.0, 0.0, 0.0]}}, {"equation": "HfCp(NMe₂)₃ → Hf(C₅H₅)(NMe₂)₂* + NMe₂*", "note": "By r²SCAN+rVV10 at 150 °C its product mostly falls back, so its rate rests on the assumed further step, and would be higher if that is quicker, as when its parts move apart on the metal or one of them desorbs.", "vibrations": "calculated and estimated", "over_its_transition_state_from_the_bound_molecule": {"log10_prefactor_per_second_at_250_C": 13.0, "log10_rate_constant_per_second": {"r²SCAN+rVV10": [3.4, 5.2, 6.5, 7.4], "rev-vdW-DF2": [2.7, 4.6, 6.0, 7.0], "optB88-vdW": [2.0, 4.1, 5.6, 6.6], "spread": [1.4, 1.1, 0.9, 0.8]}}, "log10_rate_per_site_per_second_if_it_were_the_only_reaction": {"rev-vdW-DF2": [-8.3, -6.9, -5.2], "optB88-vdW": [-9.4, -7.7, -6.6, -5.8]}}, {"equation": "HfCp(NMe₂)₃ → Hf(NMe₂)₃* + C₅H₅*", "note": "By r²SCAN+rVV10 at 250 °C its product mostly falls back, so its rate rests on the assumed further step, and would be higher if that is quicker, as when its parts move apart on the metal or one of them desorbs.", "vibrations": "calculated and estimated", "over_its_transition_state_from_the_bound_molecule": {"log10_prefactor_per_second_at_250_C": 13.0, "log10_rate_constant_per_second": {"r²SCAN+rVV10": [-1.2, 1.1, 2.8], "rev-vdW-DF2": [-3.2, -0.1, 2.0, 3.6], "optB88-vdW": [-5.6, -2.1, 0.4, 2.1]}}, "log10_rate_per_site_per_second_if_it_were_the_only_reaction": {"r²SCAN+rVV10": [-2.3, -2.0, -1.9], "rev-vdW-DF2": [-3.6, -2.9, -2.5, -2.3], "optB88-vdW": [-5.8, -3.9, -3.4]}}]}, "run_times": ["placing of the adsorbate's starts, by geometry alone: 8 s on 4 vCPUs (Intel Xeon).", "relaxations with a learned potential, and not DFT, 2 runs (122 atoms): 1 to 43 s each on one shared H100.", "anneals by molecular dynamics, and relaxations with a learned potential, and not DFT, 4 runs (122 atoms): 20 to 61 s each on one shared H100.", "search for poses with the learned potential PET-MAD-S 1.6.0 and D3 (122 atoms): 1,911 s on 16 vCPUs (AMD EPYC).", "r²SCAN+rVV10 relaxation, with the learned potential PET-MAD choosing the steps, 8 runs (84 to 122 atoms): 133 to 710 s each on 16 vCPUs (AMD EPYC, Intel Xeon).", "r²SCAN+rVV10 single point, with a search for lower electronic states, 13 runs (84 to 122 atoms): 399 to 2,407 s each on 16 vCPUs (AMD EPYC, Intel Xeon).", "r²SCAN+rVV10 relaxation of a molecule in the DFT code, with the learned potential PET-MAD choosing the steps (38 atoms): 99 s on 16 vCPUs (AMD EPYC).", "r²SCAN+rVV10 single point of a molecule in the DFT code, with a search for lower electronic states (38 atoms): 65 s on 16 vCPUs (AMD EPYC).", "search for the step's paths with the learned potential PET-MAD and D3(BJ), 3 runs (122 atoms): 2,110 to 11,413 s each on 16 vCPUs (AMD EPYC, Intel Xeon).", "r²SCAN+rVV10 search for saddles and their ends in the DFT code, with the learned potential PET-MAD choosing the steps, 3 runs (122 atoms): 3,989 to 9,287 s each on 32 vCPUs (AMD EPYC, Intel Xeon).", "rev-vdW-DF2 single point of a molecule in the DFT code, with a search for lower electronic states (38 atoms): 35 s on 16 vCPUs (AMD EPYC).", "optB88-vdW single point of a molecule in the DFT code, with a search for lower electronic states (38 atoms): 25 s on 16 vCPUs (AMD EPYC).", "RPBE single point of a molecule in the DFT code, with a search for lower electronic states (38 atoms): 15 s on 16 vCPUs (AMD EPYC).", "rev-vdW-DF2 single point, with a search for lower electronic states, 3 runs (84 to 122 atoms): 291 to 893 s each on 16 vCPUs (AMD EPYC, Intel Xeon).", "optB88-vdW single point, with a search for lower electronic states, 3 runs (84 to 122 atoms): 238 to 828 s each on 16 vCPUs (AMD EPYC, Intel Xeon).", "RPBE single point, with a search for lower electronic states, 3 runs (84 to 122 atoms): 371 to 998 s each on 16 vCPUs (AMD EPYC, Intel Xeon).", "rev-vdW-DF2 single points on 3 structures in the DFT code, with a search for lower electronic states, 3 runs (122 atoms): 724 to 2,509 s each on 16 vCPUs (AMD EPYC, Intel Xeon).", "optB88-vdW single points on 3 structures in the DFT code, with a search for lower electronic states, 3 runs (122 atoms): 857 to 1,177 s each on 16 vCPUs (AMD EPYC, Intel Xeon).", "RPBE single points on 3 structures in the DFT code, with a search for lower electronic states, 3 runs (122 atoms): 1,580 to 2,887 s each on 16 vCPUs (Intel Xeon).", "r²SCAN+rVV10 force constants by finite differences in the DFT code, 10 runs (38 to 122 atoms): 1,545 to 10,301 s each on 16 vCPUs (AMD EPYC, Intel Xeon)."]}